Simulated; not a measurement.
{"formula": "Mo2RuB2", "space_group": "Pnnm", "property": "dilute substitutional solute", "of": {"solute": "O", "on_the_site_of": "B"}, "method": {"name": "r²SCAN supercell, relaxed in a fixed cell and corrected for its strain", "program": "dft", "known_error": "In pure non-magnetic metals, plain r²SCAN missed 22 measured heats of solution by 0.13 eV on average and up to 0.5, 32 changes of volume by 0.6 Å³ and up to 3.8, with transition metals' the worst, and 18 bindings with a vacancy by 0.07 eV and up to 0.2, and all three heats at saturation were 0.3 to 0.7 eV too high; no compound was checked."}, "notes": ["One atom of O took the place of one of B in a supercell of 80 atoms that repeats every 9.7 Å, and the atoms were relaxed in the fixed cell. Each of two unlike sites was calculated.", "An element's sites are numbered in the order in which the structure lists them."], "structure": {"cell": {"a": 7.473, "b": 9.578, "c": 3.077}, "sites": [["Mo", "4g", 0.0775, 0.1389, 0], ["Mo", "4g", 0.3075, 0.8693, 0], ["Ru", "4g", 0.1187, 0.6069, 0], ["B", "4g", 0.3788, 0.2662, 0], ["B", "4g", 0.3857, 0.46, 0]], "relaxed_in": "r²SCAN", "starting_structure": "a calculated one from the Materials Project"}, "values": {"replaces": "B", "site": ["B", "4g", 0.3857, 0.46, 0], "heat_of_solution_from_its_element_eV": -0.03, "chemical_potential_of_the_replaced_atom_for_that_heat_from_its_element_eV": -0.77, "heat_of_solution_at_saturation_eV": 3.7, "change_of_volume_Å3_per_solute_atom": 3.2}, "ground_state": {"method": "r²SCAN", "program": "dft", "energy_above_hull_meV_per_atom": 15, "magnetic_order": "none"}, "notes_on_the_results": {"notes": ["Its heat of solution on B2 is −0.03 eV, counted from O₂ molecules. That is for the growth of the host that favours the solute most, with a chemical potential, counted from the element at 0 K, of −0.77 eV for B, in equilibrium with elemental Ru, solid MoB from the Materials Project and solid MoRu₇ from our own calculations. The heat would be 0.31 eV on B1. At saturation the heat on B2 is 3.70 eV, with chemical potentials, counted from the elements at 0 K, of −3.73 eV for O and −0.77 eV for B, in equilibrium with elemental Ru, solid MoB from the Materials Project, solid B₂O₃ from the Materials Project and solid MoRu₇ from our own calculations. That heat depends on how stable solid MoRu₇ really is, for which only a predicted structure was used. The higher the heat at saturation, the less dissolves there. The other elements' sites weren't calculated, and may be cheaper.", "With the O on B2, relaxing moves the nearest atoms: 2 B by 0.16 Å outwards on average. The O ends 0.83 Å off the site, and as nearest neighbours has 1 Ru at 1.91 Å and 4 Mo at 2.10 to 2.13 Å. By the cell's stress and the host's bulk modulus, each atom of O would swell the crystal by 3.2 Å³, or 29% of a mean atom's volume. This state has no moments, and no run started with one on the solute.", "On B1 the O would change the volume by +3.3 Å³, ends 0.85 Å off the site, and has 3 Mo at 1.94 to 2.10 Å and 2 Ru at 2.12 Å.", "No site between the atoms was calculated. Each cell was relaxed again after the O had been pushed 0.3 Å off its place, so that no symmetry could hold it. That gained no more than 0.02 eV. A lower form may still have been missed. Zero-point motion and the entropy of vibrations are left out."]}, "run_times": {"this_property": ["Choice of a supercell: 2 s on 16 vCPUs (AMD EPYC).", "r²SCAN single point, 7 runs: from 19 s (20 atoms, 756 k-points) to 3.1 min (80 atoms, 189 k-points) on 16 vCPUs, summing to 9.8 min.", "r²SCAN relaxation in a fixed cell, 6 runs (80 atoms, 3×3×3 k-mesh): from 57 s (5 steps) to 1.8 min (6 steps) on 16 vCPUs (AMD EPYC), summing to 8.6 min.", "Together these used 4.9 vCPU-hours.", "Its runs, timed or not, include those on the perfect crystal, but not any shared ones behind its elements' energies and its competing phases."]}}